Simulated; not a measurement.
{"formula": "Rh2InSi", "space_group": "Cmcm", "property": "orbital make-up of the electronic states", "method": {"name": "r²SCAN, with Löwdin's projections of the states", "program": "our DFT code", "known_error": "In our tests on 61 crystals, our DFT code and VASP agreed within 0.05 eV on a centre and 1 point on a share nine times in ten, but another choice of orbitals often changes a share by 10 to 60% of itself, and typically moves a centre by 0.1 eV, or by 0.3 for an early metal's d and 0.7 for a metal's p."}, "notes": ["Our DFT code projects the states on free atoms' orbitals, made orthogonal by Löwdin's method, and our own script averages over energy, so counts and shares are approximate.", "A shell's centre is the mean energy of the middle 80% of its filled states, over all its element's atoms, and its marks are the means around their 10% and 90% points. Its count includes its share of the bonds, so a formally empty shell has one too.", "Energies are from the Fermi level, and states are counted down to −12 eV, or −17 for In 5s, In 5p and Si 3p. A shell may have gaps between its marks, so its centre is a mean and needn't be a level. Weight in a distant band can pull a mark far out, and the centre too.", "Densities of states are of both spins, and are converged to about 5%, except beside narrow peaks and in dips. Those at the Fermi level are averaged over about 0.1 eV, so beside a steep edge they take in its tail.", "The rest of the states lies in shells that aren't named, such as most elements' outer s, or in no orbital, as between the atoms. Most metals' empty p shells aren't projected on, so their neighbours' counts and shares take in part of that weight.", "These states are calculated without spin–orbit coupling, which would split In 5p."], "values": {"filled_shells": {"Rh 4d": {"electrons_per_atom": 8.5, "centre_eV": -2.97, "lower_mark_eV": -5.4, "upper_mark_eV": -1.0}, "In 5s": {"electrons_per_atom": 1.0, "centre_eV": -6.86, "lower_mark_eV": -9.6, "upper_mark_eV": -3.4}, "In 5p": {"electrons_per_atom": 2.1, "centre_eV": -4.25, "lower_mark_eV": -8.9, "upper_mark_eV": -1.1}, "Si 3p": {"electrons_per_atom": 2.5, "centre_eV": -4.74, "lower_mark_eV": -7.7, "upper_mark_eV": -1.6}}, "states_at_the_fermi_level_per_eV_per_atom": 0.3, "mean_states_per_eV_per_atom_in_ranges_from_the_fermi_level": {"−1.5 to 0 eV": 0.6, "−0.3 to 0 eV": 0.36, "0 to 0.3 eV": 0.31, "0 to 1.5 eV": 0.32}, "shares_at_the_fermi_level_percent": {"Rh 4d": 59, "In 5p": 16, "Si 3p": 14, "In 5s": 2, "the rest": 10}, "states_at_the_fermi_level_per_eV_per_atom_of_its_element": {"Rh 4d": 0.35, "In 5s": 0.021, "In 5p": 0.19, "Si 3p": 0.17}}, "structure": {"cell": {"a": 3.045, "b": 11.299, "c": 7.002}, "sites": [["Rh", "8f", 0, 0.1402, 0.0334], ["In", "4c", 0, 0.4773, 0.25], ["Si", "4c", 0, 0.74, 0.25]], "relaxed_in": "r²SCAN", "starting_structure": "a calculated one from the Alexandria database"}, "ground_state": {"method": "r²SCAN", "program": "our DFT code", "energy_above_hull_meV_per_atom": 41, "magnetic_order": "none"}, "notes_on_the_results": {"notes": ["Within 1.5 eV of the Fermi level the density of states, per eV and atom and averaged over about 0.1 eV, is highest (0.90) at −0.90 eV. Within 1.5 eV of the Fermi level it is lowest (0.23) at +1.05 eV.", "The remaining notes are on the crystal's structure and ground state.", "Another structure of this formula, one from Alexandria in space group Pmmn, lies 24 meV per atom below the crystal."]}, "run_times": {"this_property": ["Our DFT code, r²SCAN single point with density of states (8 atoms, 720 k-points, 4,840-point k-mesh for the density of states): 41 s on 16 vCPUs (Intel Xeon)."]}}